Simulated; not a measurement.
{"formula": "Hf3NbC2N2", "space_group": "R-3m", "property": "surface energy and work function", "of": {"face": "(0 0 0 1)", "termination": "half a plane of Hf, with N at 1.28 Å beneath it as cut"}, "method": {"name": "r²SCAN on a slab", "program": "dft", "known_error": "In our r²SCAN tests, work functions were 0.2 eV too low on average and up to 0.7 (37 faces of 16 crystals), and five elements' mean surface energies within 21% of measurement; compounds' are untested."}, "notes": ["The surface stress is rough: in our test on one face of a metal, it went from 0.8 to 1.9 N/m with the mesh and the thickness.", "The cut leaves half of one plane on each side, and a face that ends in a whole plane can have very different values.", "The cut breaks 55.7 Hf–Hf (3.22 to 3.27 Å) and 33.4 Hf–N (2.26 Å) bonds per nm², for the two new faces together.", "The slab is bare and stoichiometric. A learned potential (PET-OMat) chose its cut and starting positions, from which r²SCAN relaxed it. A reconstruction may have been missed, and no other thickness was tried.", "The values leave out spin–orbit coupling."], "structure": {"cell": {"a": 3.218, "c": 31.453}, "sites": [["Hf", "3a", 0, 0, 0], ["Hf", "6c", 0, 0, 0.2479], ["Nb", "3b", 0, 0, 0.5], ["C", "6c", 0, 0, 0.1253], ["N", "6c", 0, 0, 0.374]], "relaxed_in": "r²SCAN", "starting_structure": "a calculated one, made by putting other elements into a structure from the Materials Project or the Crystallography Open Database and relaxing it with the learned potential PET-OMat", "slab": {"atoms": 16, "thickness_A": 10.5, "surface_cell": {"a": 3.22, "b": 5.57, "gamma": 90.0}}}, "values": {"surface_energy_J_per_m2": 2.96, "work_function_eV": 4.24, "tensile_surface_stress_averaged_over_directions_N_per_m": 0.0, "outer_atoms_move_out_from_slab_middle_A": {"Hf": -0.23}}, "ground_state": {"method": "r²SCAN", "program": "dft", "energy_above_hull_meV_per_atom": 14, "magnetic_order": "none"}, "notes_on_the_results": {"notes": ["Another cut of this face gives 2.84 J/m², as the mean of its two sides."]}, "run_times": {"this_property": ["The learned potential PET-OMat, first guess at the structure, which DFT may not use (8 atoms): 8 s on 4 vCPUs (Intel Xeon).", "The learned potential PET-OMat, screening and relaxations of candidate slabs, 3 runs (at most 112 atoms): from 23 s (1 face) to 3.3 min (14 faces) on 16 vCPUs (AMD EPYC), summing to 4.6 min.", "r²SCAN relaxation in a fixed cell, 4 runs (cell with vacuum): from 28 s (16 atoms, 84 k-points, 5 steps) to 4.7 min (64 atoms, 24 k-points, 7 steps) on 16 vCPUs, summing to 10 min.", "r²SCAN relaxation in a fixed cell (8 atoms, 144 k-points, cell with vacuum, 5 steps): 36 s on 4 vCPUs (Intel Xeon).", "r²SCAN single point, 8 runs: from 12 s (16 atoms, 170 k-points, cell with vacuum) to 4.2 min (64 atoms, 54 k-points, cell with vacuum) on 16 vCPUs, summing to 14 min.", "r²SCAN single point, 2 runs (8 atoms): 35 s (289 k-points, cell with vacuum) and 1.8 min (2,023 k-points) on 4 vCPUs (Intel Xeon).", "Together these used 8.0 vCPU-hours.", "These runs were for 5 cuts of its faces together."]}}